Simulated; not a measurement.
{"formula": "HfMoP", "space_group": "P-62m", "property": "phonon-limited electrical resistivity", "method": {"name": "Harmonic phonons and their coupling to the electrons by linear response in r²SCAN, without spin–orbit coupling, and then the Boltzmann equation, whose result our own script scales to the converged plasma energy", "program": "dft", "known_error": "In our tests it gave 0.35 to 1.6 times the measured resistivities of 37 compounds, and typically 0.85 times."}, "notes": ["The mesh of phonons stands for a supercell 14 Å wide. The electrons' smearing of 0.4 eV, with which the phonons were calculated, can hide a weak charge-density wave. For the sums over the Fermi surface, the phonons and their coupling were interpolated onto a much denser mesh.", "The resistivity that is given without an axis is the inverse of the conductivity's mean over directions, the mean free path is a mean too, and the plasma energy a root mean square.", "The mean free path isn't scaled to the converged plasma energy, and its convergence with the mesh for the Fermi surface wasn't checked. With an eighth of the points on the mesh for the Fermi surface, the resistivity comes out within 1%, and the wire's differs by under 1%. The full mesh's density of states is within 3% of the converged one. The phonons' own mesh wasn't refined.", "In our tests on 20 superconductors, λ in r²SCAN was typically 1.5 times the value inferred from experiment."], "structure": {"cell": {"a": 6.903, "c": 3.405}, "sites": [["Hf", "3f", 0.4027, 0, 0], ["Mo", "3g", 0.7471, 0, 0.5], ["P", "1a", 0, 0, 0], ["P", "2d", "1/3", "2/3", 0.5]], "relaxed_in": "r²SCAN", "starting_structure": "a calculated one from the Materials Project"}, "values": {"resistivity_300K_microohm_cm": 44, "resistivity_by_axis_300K_microohm_cm": {"a": 66, "c": 27}, "resistivity_rise_300K_percent_per_K": 0.38, "resistivity_77K_microohm_cm": 5.6, "resistivity_of_8nm_wire_along_best_of_three_axes_300K_microohm_cm": 44, "current_weighted_mean_free_path_300K_nm": 6.8, "drude_lifetime_300K_fs": 16, "electronic_thermal_conductivity_by_wiedemann_franz_300K_W_per_m_K": 17, "plasma_energy_eV": 2.6, "plasma_energy_by_axis_eV": {"a": 2.1, "c": 3.4}, "root_mean_square_fermi_speed_1e6_m_per_s": 0.35, "states_of_both_spins_at_fermi_level_per_eV_per_atom": 0.33, "electron_phonon_coupling_lambda": 0.27, "transport_electron_phonon_coupling": 0.28, "phonon_energy_below_which_half_of_the_transport_coupling_lies_meV": 22, "phonon_energy_below_which_half_of_the_resistivity_at_77K_lies_meV": 16}, "ground_state": {"method": "r²SCAN", "program": "dft", "energy_above_hull_meV_per_atom": 0, "magnetic_order": "none"}, "notes_on_the_results": {"notes": ["In μΩ cm, the resistivity is 1207 times the transport coupling, λ_tr, over the square of the plasma energy in eV, times 0.92 for how fully 300 K excites the phonons, and times 0.98 for the rest: the current favours the states that scatter least, and the bands change within kT of the Fermi level. The rise with temperature and the value at 77 K are by Ziman's formula, which at 77 K lay 10 to 80% above the full Boltzmann equation in our tests.", "The wire is a square one along c, the best of three directions at right angles, whose walls scatter every electron diffusely. Wires in other directions may differ: in our two tests on cubic metals, they gave up to 7% more in NiAl, and about twice as much in ReO₃."]}, "run_times": {"this_property": ["r²SCAN single point, 2 runs (9 atoms): 8 s (112 k-points) and 17 s (735 k-points) on 4 vCPUs (AMD EPYC).", "r²SCAN relaxation (9 atoms, 396 k-points, 2 steps): 14 s on 4 vCPUs (AMD EPYC).", "r²SCAN DFPT electron–phonon coupling with its ground state, Boltzmann resistivity and Eliashberg equations (9 atoms, 128 k-points, 16-point q-mesh, 3,456-point fine k- and q-mesh): 7.7 min on 60 vCPUs (Intel Xeon).", "Together these used 7.7 vCPU-hours."]}}